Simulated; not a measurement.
{"fragment": "AlFI2", "formula": "AlFI2", "face": "NiAl(100)", "about": "Part of a network of reactions for the thermal atomic layer deposition of NiAl on itself. The slab was cut from the crystal at rev-vdW-DF2's lattice (a = 2.881 Å), and is 8.6 Å thick, with its lowest 57% of atoms held and Al outermost. In rev-vdW-DF2 its surface energy is 26% above that of the lowest face that was tried, (110), at chemical potentials midway between those of the film's equilibria with its two neighbouring solids. In rev-vdW-DF2's tests of this slab with Cl, CO and an adatom, a finer k-mesh than the energies' moved an energy of adsorption by up to 0.02 eV (1.4%), a wider cell (where the site was the same) by 0.007 eV (0.4%), and more held layers by 0.03 eV (1.9%), where the percentages are of those energies' mean size.", "method": "Plane-wave PAW DFT. rev-vdW-DF2 made the structures and vibrations, from starts that learned potentials proposed, and r²SCAN+rVV10, optB88-vdW and RPBE are single points on those structures. optB88-vdW is close kin to rev-vdW-DF2, so their agreement shows little, and RPBE has no dispersion, so it binds large fragments too weakly. A star marks what is adsorbed. Each fragment is alone in its cell on a clean face, where a film that grows is crowded and rough. Energies are electronic, with no zero-point energy unless they say so. The slab is Al48Ni36, with its lowest 48 atoms held, in a cell of 1.00 nm² by 27.5 Å, with a dipole correction. Its k-mesh is 2×2 shifted for structures and 3×3 shifted for energies, which are extrapolated from a Gaussian smearing of 0.2 eV. Each energy had a search for lower electronic states. rev-vdW-DF2's also tested for a magnet, and the other methods have spin only where it found one. Free molecules and solids were relaxed in rev-vdW-DF2 too, in cells and meshes of their own, and each method has one cutoff for them and the slab. Atoms count as bonded within 1.22 times the sum of their covalent radii plus 0.1 Å, and hollows of different stacking aren't told apart. Wavenumbers are with the slab held still, so by the reduced mass the stretch of a bond to one of its atoms is too low, by up to about half where that atom is much the lighter.", "search": "The learned potential PET-MAD relaxed 112 starts, which were made by docking it at random sites. It then tried 64 changes to the lowest. Another learned potential relaxed 144 more starts. DFT relaxed 5 of the proposed structures.", "known_errors": ["Against 9 binding energies of H, O and small molecules on Ru, Rh and Ir, derived from measurements, the mean absolute error was 0.33 eV (29% of the mean size) in rev-vdW-DF2, 0.49 (43%) in r²SCAN+rVV10, 0.33 (29%) in optB88-vdW and 0.29 (25%) in RPBE. In rev-vdW-DF2, all of them were too strong. RPBE's error is mostly that of NH₃ and two alkanes, which it binds too weakly or not at all. In rev-vdW-DF2, 7 differences between them of over 0.2 eV (0.61 on average) were 25% off, and 100% had the right sign. So rev-vdW-DF2 missed our pass mark (0.2 eV and 25%, with differences under 50% off and 85% right in sign). Trends between faces are barely tested. No measured case had a halogen, a precursor or a large ligand, or was on Mo or a compound.", "In all 26 whole reactions that were checked against tabulated enthalpies (of metal halides, carbonyls and RuO₄), all four methods put the way from the gaseous precursor to the film too far uphill, by a mean 1.6 to 1.9 eV a molecule (47% to 57% of the mean size). Their spread doesn't show this error, and how it's shared among the steps is unknown.", "A random 75 early fragments were searched again, about three times as hard and from another seed. In rev-vdW-DF2 that found a state over 0.1 eV lower (3% of a mean formation energy) in 6 of them, by at most 0.8 eV. The larger ones among them had had about 50 to 65 starts on PET-MAD, where later ones have 112."], "first_starts_that_became_something_else_on_PET-MAD": {"AlFI* + I*": 22, "AlI2* + F*": 4}, "adsorption_energy_eV": {"reaction": "AlFI2(g) → AlFI2*", "rev-vdW-DF2": -3.0, "r²SCAN+rVV10": -3.15, "optB88-vdW": -3.05, "RPBE": -2.05, "range": "1.10 eV, 39% of their mean size (0.15 eV without RPBE)", "signs": "agree"}, "formation_energy_eV": {"reaction": "Al(solid) + HF(g) + 2 HI(g) → AlFI2* + 1.5 H2(g)", "rev-vdW-DF2": -6.04, "r²SCAN+rVV10": -6.3, "optB88-vdW": -6.36, "RPBE": -5.0, "range": "1.36 eV, 23% of their mean size (0.32 eV without RPBE)", "signs": "agree"}, "desorption": {"about": "Whole, by detailed balance with an ideal gas, assuming that every collision sticks with no barrier, on 15 sites a nm². It may react sooner. The adsorbate's atoms vibrate harmonically on a rigid slab, with imaginary modes and those under 50 cm⁻¹ raised to that, which understates the entropy of what is loosely bound.", "°C": [200, 300, 400], "rev-vdW-DF2_zero_point_change_on_adsorbing_eV": 0.01, "free_energy_of_adsorption_at_10_Pa_eV": {"rev-vdW-DF2": [-1.66, -1.4, -1.14], "r²SCAN+rVV10": [-1.82, -1.55, -1.29], "optB88-vdW": [-1.71, -1.45, -1.19], "RPBE": [-0.71, -0.45, -0.19]}, "log10_rate_constant_per_s": {"rev-vdW-DF2": [-14.0, -8.7, -4.9], "r²SCAN+rVV10": [-15.7, -10.0, -6.1], "optB88-vdW": [-14.6, -9.1, -5.3], "RPBE": [-3.9, -0.3, 2.2], "range": [11.8, 9.7, 8.3], "range_without_RPBE": [1.7, 1.3, 1.2]}}, "in_rev-vdW-DF2": {"bonded": "Al to 1 Al; I to 1 Al (×2)", "bonds_to_the_slab_Å": {"Al1–Al(s)": [2.54], "I3–Al(s)": [2.73], "I4–Al(s)": [2.73]}, "own_bonds_Å": {"Al1–F2": 1.67, "Al1–I3": 2.78, "Al1–I4": 2.78}, "bader_charge_e": -1.25, "bader_charges_e": {"Al1": 1.11, "F2": -0.88, "I3": -0.74, "I4": -0.74}, "work_function_eV": {"clean": 4.22, "with_it": 4.77}, "largest_move_of_a_slab_atom_Å": 0.1, "wavenumbers_cm-1": "25 33 42 57 89 94 104 110 155 211 259 788", "poses_and_their_eV_above_it_on_the_structures_mesh": [["Al to 1 Al; I to 1 Al (×2)", 0.0], ["Al to 2 Al; F to 1 Al; I to 1 Al", 0.02], ["Al to 2 Al; I to 2 Al (×2)", 0.06], ["Al to 2 Al; F to 1 Al; I to 1 Al (×2)", 0.14], ["Al to 3 Al; F to 1 Al; I to 1 Al", 0.26]], "structure_Å": "Al1 0.00 0.00 2.56; F2 -0.17 0.83 4.00; I3 2.44 -1.31 2.76; I4 -1.74 -2.15 2.76; Al(s) -0.09 0.42 0.06; Al(s) 2.33 -1.27 0.04; Al(s) -1.65 -2.06 0.04"}, "run_times": ["a search for a fragment's poses with the learned potential PET-MAD (88 atoms): 355 s on 16 vCPUs (Intel Xeon).", "relaxations with a learned potential, and not DFT (88 atoms): 15 s on one shared H100.", "rev-vdW-DF2 relaxation of a slab, 6 runs (84 to 88 atoms): 53 to 165 s each on 16 vCPUs (AMD EPYC, Intel Xeon).", "rev-vdW-DF2 single point on a slab, with a search for lower electronic states, 4 runs (84 to 88 atoms): 37 to 480 s each on 16 vCPUs (AMD EPYC, Intel Xeon).", "r²SCAN+rVV10 single point on a slab, with a search for lower electronic states, 2 runs (84 to 88 atoms): 130 to 570 s each on 16 vCPUs (AMD EPYC, Intel Xeon).", "optB88-vdW single point on a slab, with a search for lower electronic states, 2 runs (84 to 88 atoms): 73 to 80 s each on 16 vCPUs (Intel Xeon).", "RPBE single point on a slab, with a search for lower electronic states, 2 runs (84 to 88 atoms): 44 to 184 s each on 16 vCPUs (Intel Xeon).", "rev-vdW-DF2 force constants of an adsorbate by finite differences in the DFT code (88 atoms): 287 s on 16 vCPUs (AMD EPYC)."]}